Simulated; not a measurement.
{"formula": "Ba2Au4Ge3Bi", "space_group": "P-4m2", "property": "relaxed structure and formation energy", "method": {"name": "r²SCAN", "program": "dft", "known_error": "On alloys and other crystals with few anions or none in our tests, it missed measured formation enthalpies by 0.05 eV per atom and volumes by 1.5% on average. Its competing phases and elements may have used any of our builds. Put on one zero, their energies agreed within 0.13 meV per atom in nine of ten, but about one magnetic run in fifty ended in another state."}, "notes": ["A learned potential took the relaxation's first steps, and DFT finished it. No distortion of lower symmetry was looked for, except any that an order of spins or orbitals brings, so the crystal may be unstable against one.", "The values with spin–orbit coupling rest on a further run, with no atom moved. All the others leave it out.", "The hull is built from a list of measured and predicted phases of these elements, in the same method. Most of those were relaxed by a learned potential and then loosely by DFT, which in a few left the potential's cell as it was.", "In our tests the cohesive energies of 22 transition metals missed by 0.4 eV per atom on average, and a compound carries its elements' errors in proportion.", "Without spin–orbit coupling, which lowers free atoms of Tl, Pb, Bi and Po, the cohesive energy is too high.", "The states at the Fermi level are averaged over about 0.1 eV.", "A label such as Au1 counts that element's sites, in the structure's order.", "Our list of phases has no other structure of this formula, so none was compared."], "structure": {"cell": {"a": 4.692, "c": 11.056}, "sites": [["Ba", "2g", 0, 0.5, 0.2369], ["Au", "1a", 0, 0, 0], ["Au", "1b", 0.5, 0.5, 0], ["Au", "2g", 0, 0.5, 0.6512], ["Ge", "1c", 0.5, 0.5, 0.5], ["Ge", "2g", 0, 0.5, 0.8828], ["Bi", "1d", 0, 0, 0.5]], "relaxed_in": "r²SCAN", "before_relaxation": {"source": "a calculated one from the Alexandria database", "space_group": "P-4m2", "cell": {"a": 4.736, "c": 11.21}, "sites": [["Ba", "2g", 0, 0.5, 0.2363], ["Au", "1a", 0, 0, 0], ["Au", "1b", 0.5, 0.5, 0], ["Au", "2g", 0, 0.5, 0.6518], ["Ge", "1c", 0.5, 0.5, 0.5], ["Ge", "2g", 0, 0.5, 0.8838], ["Bi", "1d", 0, 0, 0.5]]}}, "values": {"formation_energy_eV_per_atom": -0.515, "energy_above_hull_meV_per_atom": 56, "cohesive_energy_eV_per_atom": 3.68, "band_gap_eV": 0.0, "states_at_fermi_level_per_eV_per_atom": 0.45, "unenhanced_sommerfeld_coefficient_mJ_per_K2_per_mol_of_atoms": 1.07, "density_g_per_cm3": 10.16, "volume_Å3_per_atom": 24.34, "magnetic_order": "none", "formation_energy_with_spin_orbit_eV_per_atom": -0.516, "band_gap_with_spin_orbit_eV": 0.0, "states_at_fermi_level_with_spin_orbit_per_eV_per_atom": 0.46, "dimensions_of_bonding": 3, "is_polar": false, "nearest_neighbours_Å": {"Au–Ge": 2.56, "Au–Bi": 2.88, "Ba–Au": 3.52}, "neighbours": {"Ba": "8 Au (4 at 3.52 and 4 at 3.54 Å), 6 Ge (4 at 3.57 and 2 at 3.74 Å) and 2 Bi at 3.74 Å [1 more Ge at 3.92 Å]", "Au1 and Au2": "4 Ge at 2.68 Å, 4 Au at 3.32 Å and 4 Ba at 3.52 Å", "Au3": "3 Ge (1 at 2.56 and 2 at 2.88 Å), 2 Bi at 2.88 Å and 4 Ba at 3.54 Å", "Ge1": "4 Au at 2.88 Å, 4 Bi at 3.32 Å and 4 Ba at 3.74 Å [distorted cuboctahedron]", "Ge2": "5 Au (1 at 2.56 and 4 at 2.68 Å) and 4 Ba at 3.57 Å [1 more Ba at 3.92 Å]", "Bi": "4 Au at 2.88 Å, 4 Ge at 3.32 Å and 4 Ba at 3.74 Å [distorted cuboctahedron]"}, "lowest_mixture_of_other_formulas": [{"formula": "BaAu3Ge", "space_group": "P4/nmm", "share_of_atoms": 0.5, "formation_energy_eV_per_atom": -0.582, "structure_is_by_analogy": true}, {"formula": "BaAuBi", "space_group": "P6_3/mmc", "share_of_atoms": 0.3, "formation_energy_eV_per_atom": -0.934}, {"formula": "Ge", "share_of_atoms": 0.2}], "energy_above_that_mixture_meV_per_atom": 56}, "notes_on_the_results": {"notes": ["The formation energy is relative to bcc Ba, fcc Au, diamond Ge and rhombohedral Bi.", "No lower state came from starting with parallel or opposed spins."]}, "run_times": {"relaxation_and_ground_state": ["The learned potential PET-MAD, first guess at the structure, which DFT may not use (10 atoms): 11 s on 4 vCPUs (AMD EPYC).", "r²SCAN single point, 10 runs: from 11 s (10 atoms, 128 k-points, light settings) to 63 s (20 atoms, 64 k-points, spin-polarised, light settings) on 4 vCPUs (AMD EPYC), summing to 4.8 min.", "r²SCAN single point (20 atoms, 64 k-points, spin-polarised, light settings): 30 s on 16 vCPUs (AMD EPYC).", "r²SCAN relaxation (10 atoms, 192 k-points, 5 steps): 18 s on 16 vCPUs (AMD EPYC).", "r²SCAN single point with band energies (10 atoms, 196 k-points, bands at 101 k-points): 26 s on 16 vCPUs (Intel Xeon).", "r²SCAN single point with density of states (10 atoms, 72 k-points, 576-point k-mesh for the density of states): 31 s on 4 vCPUs (AMD EPYC).", "r²SCAN+SOC single point with density of states (10 atoms, 72 k-points, 576-point k-mesh for the density of states): 36 s on 16 vCPUs (AMD EPYC).", "Together these used 51 vCPU-minutes."]}}